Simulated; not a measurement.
{"film": "amorphous In–Ga–Zn oxide (In:Ga:Zn = 1:3:2)", "defect": "an oxygen vacancy", "method": "Plane-wave PAW DFT in VASP 6.6.1, with the potentials In_d, Ga_d_GW, Zn, O and H, at 450 eV, in a periodic amorphous cell of about 72 metal atoms, made self-consistent at the one k-point (¼, ¼, ¼). Each run begins with a rough one in PBEsol, which in a charged cell gives a BRMIX warning, as it starts from neutral atoms. Every run is a single point at a structure that r²SCAN relaxed in our DFT code, in a cell that a learned potential had quenched. A defect's structure is a minimum from a search about one site. It needn't be the lowest there, nor its charge the stable one. The cell has one defect for about 100 O, and a uniform background cancels any charge. Its O are matched to the perfect film's by the least movement, which also names any vacant site, and a distance from the defect is from the nearest of that site and its H. The O K edge is the absorption of X-rays by one O's 1s electron, in the dipole approximation, as the mean of three polarisations. The cell is made self-consistent, without spin, with a whole 1s electron or half of one taken from that O and from the cell, in the meta-GGA r²SCAN or LAK. With that density held, the empty levels are found at four special k-points. A line's energy is its level, plus the cost in total energy of the whole hole in the same functional, plus one constant for each method, which puts crystalline ZnO's highest peak at 537.6 eV, the median of seven published spectra, which span 1.1 eV. Lines are Gaussians, 1 eV wide at half height, and there are no vibrations or excitations of a second electron. Everything is for 528 to 548 eV. The edge is where the cross-section first reaches 0.25 Mb, the mean energy is weighted by it, and a peak is a maximum that stands out by 3% of the highest. An initial-state shift is the depth of r²SCAN's 1s level with no hole, less the mean in the perfect cell. For that, the levels of the half of the atoms that lie furthest from the defect are aligned with the perfect cell's. The O is the hydroxyl's, or at a vacancy the one within 4 Å whose level the vacancy changes most, up or down. It's compared with the O at the same site of the perfect film. A film's spectrum would be the mean over all its O. The initial-state shifts aren't corrected for the charged defect's periodic images or background. In, Ga and Zn count as bonded to O within 2.65, 2.35 and 2.5 Å, and to H within 2.45, 2.2 and 2.25, and H to O within 1.3.", "film's_making": "The film is modelled by 8 cubic, periodic and stoichiometric cells of 168 atoms, with no surface and no hydrogen of their own. A learned potential cooled each from a melt, at 10 K/ps from 1,900 to 700 K, at no pressure. r²SCAN relaxed the cells to zero pressure, though a cube keeps a shear stress of about 1 GPa, and aged them: it put a vacancy (neutral, and +2) or a proton at each O, or a hydride beside each metal atom, relaxed, undid that and relaxed again, and kept any form that was over 0.04 eV lower with no O–O or metal–metal bond. A wider search can still find lower ones. A sputtered or ALD film isn't made so, and its structure may differ.", "known_errors": "At three sites in r²SCAN with a whole hole, a 3×3×3 mesh in place of the four k-points changed the cross-section by 1% on average, and moved the edge and peaks by at most 0.1 eV, though a faint peak can come or go. No larger cell was tried, and no second code has repeated a spectrum.", "lab_check": "Six measured peaks of crystalline β-Ga₂O₃, In₂O₃ and Mg(OH)₂ were compared with our nearest ones. On the scale that we had fixed beforehand, from the highest peaks of ZnO and MgO, r²SCAN's with a whole hole were 1.0 eV off on average, or 30% of the peaks' spacing, which misses our bar of 15%. That matched different peaks of MgO, so after seeing the spectra we set the scale here on ZnO alone. On it the miss is 0.5 eV (15%) with a whole hole in either functional, which is no fresh test. Half a hole does as well on the oxides, but gives no separate first peak in the hydroxide. The heights weren't checked, and we found no measured spectrum of a film like these or of a defect.", "series": "O K edges: oxygen vacancies in amorphous In–Ga–Zn oxide (In:Ga:Zn = 1:3:2)", "cell": {"name": "cell 6, site 142", "atoms_with_no_defect": "In12 Ga36 Zn24 O96", "side_Å": 12.77, "film's_density_g/cm³": 5.48}, "charge": "+2", "metals_about_the_vacant_site_in_the_perfect_film": "Ga2Zn", "atoms_within_4_Å_of_the_defect_or_described_below,_by_their_numbers_in_this_cell,_xyz_in_Å": "the vacant site: 0.00 0.00 0.00; O 153: -0.30 0.81 1.40; Ga 30: 1.20 -0.33 1.43; Ga 32: 0.39 0.38 -2.55; Zn 49: -1.93 -0.14 1.74; O 111: 2.03 -0.08 -1.92; O 152: 2.83 0.06 0.65; O 87: 1.31 -2.26 1.27; O 137: -0.80 1.68 -2.30; O 121: -1.63 -2.07 1.45; O 105: -0.21 -1.30 -2.87; Ga 26: 0.09 2.61 2.00; Zn 64: -0.81 3.13 -1.13; Ga 19: 3.17 1.17 -0.85; O 104: 1.49 -0.48 3.29; Ga 13: -1.53 -2.41 -2.29; Zn 54: 0.47 -3.64 0.17; O 144: 1.84 2.34 2.26; O 123: 2.21 2.56 -1.72; O 124: -0.24 3.74 0.60; O 119: -3.03 -1.94 -1.34; O 81: -1.12 -3.62 -0.93; O 141: -3.72 0.21 1.32; Zn 48: 2.36 -1.83 -2.66", "about_this_form": ["A wider search in r²SCAN has since found a lower form at this site and charge."], "O": "atom 152", "is": "the most changed O within 4 Å", "neighbours_(and_how_many_O_each_metal_has)": "Ga at 1.84 Å (4 O), Ga at 1.90 Å (5 O), In at 2.11 Å (5 O)", "from_the_defect_Å": 2.9, "in_the_perfect_film": "Ga at 1.84 Å (4 O), Ga at 1.87 Å (4 O), In at 2.15 Å (5 O)", "moved_from_there_Å": 0.39, "initial-state_shift_in_r²SCAN_eV": 0.1, "of_which_the_change_from_the_perfect_film_eV": -0.42, "absorption_in_the_perfect_film": {"cross-section_in_Mb_at_every_0.5_eV_from_528_eV": {"r²SCAN, whole hole": "0.00 0.00 0.00 0.00 0.00 0.00 0.00 0.01 0.04 0.14 0.37 0.76 1.11 1.17 1.00 0.84 0.90 1.05 1.05 1.02 0.95 0.77 0.63 0.57 0.52 0.45 0.38 0.36 0.36 0.36 0.34 0.32 0.29 0.29 0.31 0.33 0.35 0.37 0.37 0.36 0.35", "r²SCAN, half a hole": "0.00 0.00 0.00 0.00 0.00 0.00 0.01 0.03 0.08 0.17 0.34 0.59 0.84 0.94 0.88 0.85 1.01 1.15 1.22 1.30 1.27 1.10 0.91 0.81 0.73 0.60 0.51 0.47 0.46 0.47 0.45 0.39 0.37 0.37 0.38 0.41 0.43 0.42 0.42 0.40 0.39", "LAK, whole hole": "0.00 0.00 0.00 0.00 0.00 0.00 0.00 0.01 0.05 0.15 0.38 0.78 1.10 1.16 1.01 0.85 0.87 1.00 1.01 0.98 0.91 0.73 0.60 0.56 0.51 0.44 0.36 0.34 0.34 0.34 0.34 0.32 0.30 0.29 0.31 0.33 0.34 0.36 0.36 0.36 0.35"}, "peaks_in_eV_(and_Mb)": {"r²SCAN, whole hole": "534.3 (1.18), 536.7 (1.07)", "r²SCAN, half a hole": "534.5 (0.94), 537.6 (1.31)", "LAK, whole hole": "534.3 (1.17), 536.7 (1.02)"}, "edge_eV": {"r²SCAN, whole hole": 532.79, "r²SCAN, half a hole": 532.78, "LAK, whole hole": 532.76}, "mean_energy_eV": {"r²SCAN, whole hole": 538.6, "r²SCAN, half a hole": 539.01, "LAK, whole hole": 538.57}}, "absorption_with_the_defect": {"cross-section_in_Mb_at_every_0.5_eV_from_528_eV": {"r²SCAN, whole hole": "0.00 0.00 0.00 0.00 0.00 0.00 0.01 0.05 0.16 0.42 0.78 0.91 0.91 0.84 0.71 0.77 0.99 1.12 1.01 0.78 0.62 0.51 0.50 0.56 0.58 0.49 0.41 0.41 0.44 0.45 0.41 0.37 0.37 0.41 0.42 0.37 0.34 0.35 0.35 0.35 0.36", "r²SCAN, half a hole": "0.00 0.00 0.00 0.00 0.00 0.01 0.03 0.08 0.18 0.38 0.60 0.76 0.84 0.76 0.70 0.83 1.04 1.24 1.25 1.15 0.93 0.72 0.67 0.71 0.68 0.56 0.49 0.52 0.58 0.56 0.49 0.43 0.47 0.51 0.47 0.43 0.42 0.40 0.39 0.40 0.40", "LAK, whole hole": "0.00 0.00 0.00 0.00 0.00 0.00 0.02 0.07 0.19 0.47 0.77 0.84 0.88 0.83 0.72 0.78 0.97 1.09 0.96 0.74 0.60 0.51 0.50 0.55 0.55 0.46 0.37 0.38 0.42 0.43 0.40 0.37 0.36 0.40 0.40 0.37 0.35 0.35 0.34 0.34 0.34"}, "peaks_in_eV_(and_Mb)": {"r²SCAN, whole hole": "533.9 (0.91), 536.5 (1.13), 539.8 (0.58), 542.3 (0.45), 544.8 (0.43)", "r²SCAN, half a hole": "534.0 (0.84), 536.7 (1.27), 539.6 (0.71), 542.1 (0.58), 544.4 (0.51)", "LAK, whole hole": "534.0 (0.88), 536.5 (1.09), 539.8 (0.56), 542.4 (0.43), 544.7 (0.41)"}, "edge_eV": {"r²SCAN, whole hole": 532.22, "r²SCAN, half a hole": 532.2, "LAK, whole hole": 532.13}, "mean_energy_eV": {"r²SCAN, whole hole": 538.64, "r²SCAN, half a hole": 538.97, "LAK, whole hole": 538.6}}, "change_from_the_perfect_film_eV": {"edge": {"r²SCAN, whole hole": -0.57, "r²SCAN, half a hole": -0.58, "LAK, whole hole": -0.63}, "mean energy": {"r²SCAN, whole hole": 0.04, "r²SCAN, half a hole": -0.04, "LAK, whole hole": 0.03}}, "run_times": ["r²SCAN ground state, with core levels and field gradients, in VASP, 2 runs (167 to 168 atoms): 730 to 1,169 s each on 16 vCPUs (AMD EPYC).", "r²SCAN single point with a core hole, and its absorption at that density, in VASP, 2 runs (167 to 168 atoms): 1,660 to 3,331 s each on 16 vCPUs (AMD EPYC).", "r²SCAN single point with half a core hole, and its absorption at that density, in VASP, 2 runs (167 to 168 atoms): 946 to 1,954 s each on 16 vCPUs (AMD EPYC).", "LAK single point with a core hole, and its absorption at that density, in VASP, 2 runs (167 to 168 atoms): 2,386 to 2,732 s each on 16 vCPUs (AMD EPYC).", "LAK ground state, with core levels and field gradients, in VASP, 2 runs (167 to 168 atoms): 613 to 765 s each on 16 vCPUs (AMD EPYC, Intel Xeon)."]}